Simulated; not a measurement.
{"formula": "Cs3Sb2Cl9", "space_group": "P321", "property": "relaxed structure and ground state", "method": {"name": "BLYP", "program": "dft", "in_general": "The crystal is relaxed with density functional theory in a plane-wave PAW code, using BLYP, a GGA functional, with spin. DFT starts from a learned potential's guess (PET-MAD or PET-OMat) where that lies near the starting structure, and from the starting structure too where the guess goes far. A few collinear magnetic orders are tried wherever a moment survives, and the relaxation keeps the starting symmetry unless such an order lowers it. All this is at 0 K, for perfectly ordered crystals, without zero-point energy, spin–orbit coupling, a Hubbard U or long-range dispersion forces."}, "values": {"volume_Å3_per_atom": 40.21, "density_g_per_cm3": 2.84, "formation_energy_eV_per_atom": -1.48, "band_gap_eV": 2.71, "least_direct_gap_eV": 2.82, "magnetic_order": "none"}, "structure": {"cell": {"a": 8.19, "c": 9.692}, "sites": [["Cs", "1a", 0, 0, 0], ["Cs", "2d", "1/3", "2/3", 0.3289], ["Sb", "2d", "1/3", "2/3", 0.8245], ["Cl", "3e", 0.4437, 0, 0], ["Cl", "6g", 0.1455, 0.7727, 0.6769]], "relaxed_in": "BLYP", "starting_structure": "a measured one from the Crystallography Open Database", "before_relaxation": {"space_group": "P321", "cell": {"a": 7.633, "c": 9.345}, "sites": [["Cs", "1a", 0, 0, 0], ["Cs", "2d", "1/3", "2/3", 0.3241], ["Sb", "2d", "1/3", "2/3", 0.8139], ["Cl", "3e", 0.4706, 0, 0], ["Cl", "6g", 0.1517, 0.7947, 0.6781]]}}, "measured": ["Measured at an unlisted temperature: a = 7.633 Å and c = 9.345 Å (Zeitschrift für Kristallographie 134, 142, 1971; COD 8104220). The relaxed volume is 19.4% larger. In the measured cell, the relaxed fractional coordinates put every atom within 0.21 Å of its measured place."], "notes_on_the_results": {"notes": ["Relaxed Cs₃Sb₂Cl₉: space group P321, 14 atoms in the primitive cell, 40.21 Å³ per atom, 2.84 g/cm³", "Neighbours: Cs1 has 9 Cl (3 at 3.63 and 6 at 4.11 Å) [3 more Cl at 4.56 Å]. Cs2 has 12 Cl at 3.77 to 4.44 Å [distorted CsCl₁₂ cuboctahedron]. Sb has 6 Cl (3 at 2.55 and 3 at 2.95 Å). Cl1 has 2 Sb at 2.95 Å (162° apart) and 3 Cs (1 at 3.63 and 2 at 4.00 Å). Cl2 has 1 Sb at 2.55 Å and 4 Cs at 3.77 to 4.44 Å.", "DFT ends in this structure both from the starting structure and from a learned potential's guess.", "Formation energy: −1.480 eV per atom, from bcc Cs (space group Im-3m), rhombohedral Sb (space group R-3m) and Cl₂ molecules.", "Magnetism: no moments survive from a start with parallel spins.", "Band gap (BLYP): 2.71 eV, indirect, from Γ to a point near k = (0, 0, 0.47). The least direct gap is 2.82 eV, at Γ. Here k is in the reciprocal axes of the conventional cell."]}, "run_times": {"this_calculation": ["BLYP single point, 2 runs (14 atoms, 18 k-points, spin-polarised): 12 to 13 s each on 4 vCPUs (AMD EPYC).", "BLYP relaxation, 4 runs (14 atoms, 18 k-points): from 8 s (2 steps) to 28 s (11 steps) on 4 vCPUs, summing to 76 s.", "BLYP relaxation (14 atoms, 100 k-points, 2 steps): 11 s on 16 vCPUs (Intel Xeon).", "BLYP single point with band energies (14 atoms, 18 k-points, bands at 50 k-points): 39 s on 16 vCPUs (Intel Xeon).", "BLYP single point with band energies, 4 runs (14 atoms, 18 k-points): from 7 s (bands at 4 k-points) to 16 s (bands at 19 k-points) on 4 vCPUs (AMD EPYC), summing to 46 s.", "Together these used 23 vCPU-minutes."]}}